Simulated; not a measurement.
{"formula": "TiNbTe4", "space_group": "C2/m", "property": "relaxed structure and formation energy", "method": {"name": "r²SCAN+rVV10", "program": "dft", "known_error": "On layered crystals in our tests, it missed measured formation enthalpies by 0.08 eV per atom and volumes by 1.9% on average. Its competing phases and elements may have used any of our builds. Put on one zero, their energies agreed within 0.13 meV per atom in nine of ten, but about one magnetic run in fifty ended in another state."}, "notes": ["A learned potential took the relaxation's first steps, and DFT finished it. No distortion of lower symmetry was looked for, except any that an order of spins or orbitals brings, so the crystal may be unstable against one.", "The values with spin–orbit coupling rest on a further run, with no atom moved. All the others leave it out.", "The hull is built from a list of measured and predicted phases of these elements, in the same method. Most of those were relaxed by a learned potential and then loosely by DFT, which in a few left the potential's cell as it was.", "In our tests the cohesive energies of 22 transition metals missed by 0.4 eV per atom on average, and a compound carries its elements' errors in proportion.", "The states at the Fermi level are averaged over about 0.1 eV.", "A label such as Te1 counts that element's sites, in the structure's order.", "The formation energy is relative to ω-Ti (lower in r²SCAN+rVV10 than its usual form), bcc Nb and trigonal Te.", "Our list of phases has no other structure of this formula, so none was compared."], "structure": {"cell": {"a": 15.003, "b": 3.735, "c": 6.47, "beta": 115.59}, "sites": [["Ti", "2a", 0, 0, 0], ["Nb", "2d", 0, 0.5, 0.5], ["Te", "4i", 0.1307, 0, 0.8018], ["Te", "4i", 0.3707, 0, 0.7078]], "relaxed_in": "r²SCAN+rVV10", "before_relaxation": {"source": "a guess, made by putting other elements into a structure that a learned potential had relaxed, and scaling its cell", "space_group": "C2/m", "cell": {"a": 15.422, "b": 3.67, "c": 6.394, "beta": 114.36}, "sites": [["Ti", "2a", 0, 0, 0], ["Nb", "2d", 0, 0.5, 0.5], ["Te", "4i", 0.1256, 0, 0.7854], ["Te", "4i", 0.3724, 0, 0.6999]]}}, "values": {"formation_energy_eV_per_atom": -0.662, "energy_above_hull_meV_per_atom": 27, "cohesive_energy_eV_per_atom": 4.28, "band_gap_eV": 0.0, "states_at_fermi_level_per_eV_per_atom": 0.57, "unenhanced_sommerfeld_coefficient_mJ_per_K2_per_mol_of_atoms": 1.35, "density_g_per_cm3": 6.61, "volume_Å3_per_atom": 27.25, "magnetic_order": "none", "formation_energy_with_spin_orbit_eV_per_atom": -0.657, "band_gap_with_spin_orbit_eV": 0.0, "states_at_fermi_level_with_spin_orbit_per_eV_per_atom": 0.59, "dimensions_of_bonding": 2, "is_polar": false, "nearest_neighbours_Å": {"Ti–Te": 2.77, "Nb–Te": 2.8}, "neighbours": {"Ti": "6 Te at 2.77 Å [TiTe₆ octahedron, angles 84 to 96°]", "Nb": "6 Te at 2.80 Å [NbTe₆ octahedron, angles 84 to 96°]", "Te1": "1 Ti at 2.77 Å and 2 Nb at 2.80 Å", "Te2": "2 Ti at 2.77 Å and 1 Nb at 2.80 Å"}, "shortest_distances_of_other_pairs_Å": {"Ti–Ti": 3.74, "Nb–Nb": 3.74, "Ti–Nb": 3.74}, "lowest_mixture_of_other_formulas": [{"formula": "NbTe2", "space_group": "C2/m", "share_of_atoms": 0.5, "formation_energy_eV_per_atom": -0.547, "structure_is_from": "the Materials Project"}, {"formula": "TiTe2", "space_group": "P-3m1", "share_of_atoms": 0.5, "formation_energy_eV_per_atom": -0.83, "structure_is_from": "the Materials Project"}], "energy_above_that_mixture_meV_per_atom": 27}, "notes_on_the_results": {"notes": ["Through its 6 Te, Ti shares edges with 2 Ti and 4 Nb. Through its 6 Te, Nb shares edges with 4 Ti and 2 Nb.", "The strongest bonds, judged by their lengths, form layers, and the shortest contact between those is Te–Te at 3.87 Å.", "The relaxed crystal is itself among the listed phases, one built by analogy.", "No lower state came from starting with parallel or opposed spins. The first, coarse run had moments, which died in the relaxation."]}, "run_times": {"relaxation_and_ground_state": ["The learned potential PET-MAD, first guess at the structure, which DFT may not use (6 atoms): 11 s on 4 vCPUs (AMD EPYC).", "r²SCAN+rVV10 single point, 7 runs (6 atoms): from 6 s (48 k-points, spin-polarised) to 21 s (192 k-points, spin-polarised, light settings) on 4 vCPUs, summing to 97 s.", "r²SCAN+rVV10 single point, 4 runs (12 atoms, spin-polarised, light settings): from 9 s (120 k-points) to 26 s (96 k-points) on 16 vCPUs, summing to 62 s.", "r²SCAN+rVV10 relaxation, 3 runs (6 atoms): from 22 s (588 k-points, 6 steps) to 52 s (240 k-points, spin-polarised, 8 steps) on 16 vCPUs (Intel Xeon), summing to 1.9 min.", "r²SCAN+rVV10 single point with band energies (6 atoms, 288 k-points, bands at 372 k-points): 10 s on 16 vCPUs (Intel Xeon).", "r²SCAN+rVV10 single point with density of states (6 atoms, 135 k-points, 1,080-point k-mesh for the density of states): 5 s on 16 vCPUs (AMD EPYC).", "r²SCAN+rVV10+SOC single point with density of states (6 atoms, 135 k-points, 1,080-point k-mesh for the density of states): 18 s on 16 vCPUs (AMD EPYC).", "Together these used 62 vCPU-minutes."]}}